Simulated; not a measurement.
{"formula": "Rb2CePmSe4", "space_group": "P2/m", "property": "magnetic ground state among collinear orders", "method": {"name": "r²SCAN+rVV10", "program": "our DFT code", "known_error": "On compounds of Ce, Yb and the actinides in our tests, it told rightly whether a magnet has a net moment or is an antiferromagnet in 29 of 41, and gave moments to 30 of 43 that have no magnetic order. Its competing phases and elements may have used any of our builds. Put on one zero, their energies agreed within 0.13 meV per atom in nine of ten, but about one magnetic run in fifty ended in another state."}, "notes": ["The moments are spins alone, and a site's is that within a sphere whose radius is about 0.4 of its atom's shortest bond.", "Pm is calculated as trivalent, with its 4f electrons held in the core, so their moment and levels are left out. Its PAW file is pslibrary's, regenerated with an added f projector that was set by agreement with VASP.", "r²SCAN leaves the 4f electron of trivalent Ce at the Fermi level, which can make an insulator a metal. A partly filled 4f shell has several states in r²SCAN, and a calculation can end in one that is up to 0.1 eV per atom above the lowest.", "The moment on Ce is the spin alone, without the orbital moment, which opposes the spin and is usually larger."], "caution": "Some of these results are doubtful; see the notes after them.", "structure": {"cell": {"a": 7.533, "b": 4.348, "c": 8.282, "beta": 107.63}, "sites": [["Rb", "1a", 0, 0, 0], ["Rb", "1e", 0.5, 0.5, 0], ["Ce", "1f", 0, 0.5, 0.5], ["Pm", "1g", 0.5, 0, 0.5], ["Se", "2m", 0.2374, 0, 0.703], ["Se", "2n", 0.2688, 0.5, 0.2977]], "relaxed_in": "r²SCAN+rVV10", "starting_structure": "a calculated one from the Alexandria database"}, "values": {"magnetic_order_without_the_4f_moments_of_Pm": "antiferromagnetic", "kind_of_order_is_decided_in_this_method": false, "net_moment_without_the_4f_moments_of_Pm_μB_per_formula_unit": 0.0, "site_moments_without_the_4f_moments_of_Pm_μB": {"Ce": [1.01, -1.01]}, "list_of_orders": [{"order": "the ground state's order (spins opposed in all of the Ce–Ce pairs at 4.35 Å, none at 7.53 Å and none at 8.28 Å)", "energy_meV_per_magnetic_atom": -0.4}, {"order": "spins opposed in all of the Ce–Ce pairs at 4.35 Å, all at 7.53 Å and none at 8.28 Å", "energy_meV_per_magnetic_atom": -0.2}, {"order": "spins opposed in all of the Ce–Ce pairs at 4.35 Å, none at 7.53 Å and all at 8.28 Å", "energy_meV_per_magnetic_atom": -0.1}, {"order": "spins opposed in all of the Ce–Ce pairs at 4.35 Å, all at 7.53 Å and all at 8.28 Å", "energy_meV_per_magnetic_atom": -0.1}, {"order": "parallel spins", "energy_meV_per_magnetic_atom": 0}]}, "ground_state": {"method": "r²SCAN+rVV10", "program": "our DFT code", "energy_above_hull_meV_per_atom": 0}, "notes_on_the_results": {"notes": ["By their coarse meshes of k-points, the list's energies can be several meV off.", "The magnetic order is undecided, since the lowest states are too close to rank with confidence. One of them has a net moment of 1.0 μB per formula unit, and the values are for another. Spins are opposed in all of the Ce–Ce pairs at 4.35 Å. The spins form alternating (010) layers, 4.3 Å apart.", "This is the lowest state found from nine collinear starts. The list's distances and energies, per Ce, are from rougher runs with fewer k-points, on the structure relaxed from parallel spins. With the full k-points, and relaxed only where that promised a gain, this state lies 0.3 meV per Ce below parallel spins. Relaxing this order promised next to no gain, so its structure is the one to which the parallel start relaxed. The gap depends on the order: in r²SCAN+rVV10 and on the same k-points, another state, with a net moment of 1.0 μB per formula unit, has a gap that is 0.05 eV narrower. The list leaves out further states, from −0.1 up.", "Beside the open 4f shell of trivalent Ce, the gap in r²SCAN+rVV10 usually opens at the 4f levels, and one of this size was typically a third of HSE06's in our tests."]}}